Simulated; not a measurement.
{"formula": "LaPdF6", "space_group": "Fm-3m", "property": "magnetic ordering temperature, exchange couplings and magnons", "method": {"name": "r²SCAN fit to collinear orders' energies, with a classical Monte Carlo", "program": "The DFT code and UppASD 6.0.2", "known_error": "On insulators in our tests, it came within a quarter of the measured ordering temperature for 8 of 17, and was mostly too high."}, "notes": ["These values belong to the calculated collinear order, which may well not be the real one, and another order would have others.", "The couplings are from the energies of collinear orders, with the relaxed crystal held. 10 runs were made, in cells of up to 32 atoms. The k-meshes have 32 to 64 points. The order's distortion, which is averaged out of the structure, is left out of these runs too. It lowers the calculated order, so the model can understate that order's stability and its ordering temperature.", "The Curie–Weiss temperature is much rougher than an ordering temperature, and can have the wrong sign where couplings compete.", "With the same couplings, quantum spins S would have mean-field and Curie–Weiss temperatures (S + 1)/S times as large as these classical ones.", "The remaining notes are on the crystal's structure and ground state.", "r²SCAN can choose the wrong magnetic order, or give one to a crystal that really has none."], "caution": "Some of these results are doubtful; see the notes after them.", "structure": {"cell": {"a": 8.683}, "sites": [["La", "4a", 0, 0, 0], ["Pd", "4b", 0.5, 0.5, 0.5], ["F", "24e", 0.2674, 0, 0]], "relaxed_in": "r²SCAN", "starting_structure": "a calculated one from the Alexandria database"}, "values": {"neel_temperature_K": null}, "ground_state": {"method": "r²SCAN", "program": "dft", "energy_above_hull_meV_per_atom": 149, "magnetic_order": "antiferromagnetic", "kind_of_order_is_decided_in_this_method": false}, "notes_on_the_results": {"notes": ["The fit is too poor for any of the figures below to be given as a value. Such a misfit comes from couplings of more than two spins, from orbitals that are filled differently in different orders, or from longer couplings than could be fitted.", "They are fitted to E = −Σ J e·e over pairs of unit vectors, so a positive J favours parallel spins. There are 2 couplings, out to 8.7 Å, which take in those of longer bonds. Of the couplings, 1 is too small to tell from none, and taken as none. The fit misses the energies by 4.5 meV per spin, where those energies span 69 meV per spin. The spins are Pd 1.0 μB, by the orders' net moments.", "The chief couplings in meV, each with the first atom's number of such neighbours: Pd–Pd +10.5 (6 at 8.68 Å).", "All of one atom's couplings add up to: Pd +62.8 meV.", "In the model this order is stable against every small turn, so no spiral, canting or other order lies lower.", "In a classical Monte Carlo (UppASD) it orders at 178 K, against 243 K in mean field. The order's stiffness depends on distant couplings, which stand in for all longer ones, so the Monte Carlo's figure is rough. The Curie–Weiss temperature is +243 K for these classical spins.", "Magnons, by UppASD's linear spin-wave theory without anisotropy: their band is 251 meV wide, and the long waves depend too much on distant couplings to be settled.", "The remaining notes are on the crystal's structure and ground state.", "The magnetic order is undecided, since the lowest states are too close to rank with confidence.", "A distortion to a lower symmetry strains the crystal by up to 1.1% and shifts atoms by up to 0.08 Å, which is averaged out in the structure that is given.", "Without a U, the gap in r²SCAN of a compound with moments on an open d shell can be several times too narrow."]}, "run_times": {"this_property": ["r²SCAN single point, 4 runs (16 atoms, 64 k-points, spin-polarised): 11 to 23 s each on 4 vCPUs (Intel Xeon), summing to 72 s.", "r²SCAN single point, 6 runs (32 atoms, spin-polarised): from 9 s (32 k-points) to 34 s (36 k-points) on 16 vCPUs (Intel Xeon), summing to 2.1 min.", "UppASD, classical Heisenberg Monte Carlo temperature scan with the model's ground state and spin waves (2 spins and 6 couplings per cell, supercells of some thousands of spins): 18 s on 16 vCPUs (AMD EPYC).", "Together these used 43 vCPU-minutes."]}}